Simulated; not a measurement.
{"formula": "Sr3Au8Bi", "space_group": "R3m", "property": "Mössbauer parameters", "of": {"nucleus": "197Au"}, "method": {"name": "r²SCAN", "program": "dft", "known_error": "Those of linear gold(I) were 11 to 38% too small, and those of square-planar gold(III) up to 1.9 mm/s off, most of all where the measured one is near zero."}, "notes": ["Spin–orbit coupling is left out, which can move the gradients at and beside Au and Bi. In our tests it moved some heavy elements' by next to nothing, and Bi's in Bi₂Se₃ by over half.", "The line was fitted to shifts from −1.47 to +2.45 mm/s, so one outside that range may be further off."], "values": {"sites": {"Au1": {"isomer_shift_mm_per_s": null, "quadrupole_splitting_mm_per_s": -1.67, "Vzz_1e21_V_per_m2": -15.7, "asymmetry": 0, "Vzz_axis": "along c"}, "Au2": {"isomer_shift_mm_per_s": null, "quadrupole_splitting_mm_per_s": -2.95, "Vzz_1e21_V_per_m2": -27.8, "asymmetry": 0, "Vzz_axis": "along c"}, "Au3": {"isomer_shift_mm_per_s": null, "quadrupole_splitting_mm_per_s": -2.28, "Vzz_1e21_V_per_m2": -20.7, "asymmetry": 0.49, "Vzz_axis": "at 36° to its shortest bond (to Au)"}, "Au4": {"isomer_shift_mm_per_s": null, "quadrupole_splitting_mm_per_s": -2.39, "Vzz_1e21_V_per_m2": -22.5, "asymmetry": 0.1, "Vzz_axis": "at 32° to its shortest bond (to Au)"}}}, "structure": {"cell": {"a": 5.718, "c": 28.723}, "sites": [["Sr", "3a", 0, 0, 0], ["Sr", "3a", 0, 0, 0.1291], ["Sr", "3a", 0, 0, 0.5132], ["Au", "3a", 0, 0, 0.3189], ["Au", "3a", 0, 0, 0.818], ["Au", "9b", 0.1651, 0.8349, 0.4041], ["Au", "9b", 0.1689, 0.8311, 0.8993], ["Bi", "3a", 0, 0, 0.6342]], "relaxed_in": "r²SCAN", "starting_structure": "a calculated one from the Alexandria database"}, "ground_state": {"method": "r²SCAN", "program": "dft", "energy_above_hull_meV_per_atom": 101, "magnetic_order": "none"}, "notes_on_the_results": {"notes": ["The parameters are for atoms at rest. Velocities are for the γ ray of 77.3 keV. The splitting has the sign of eQVzz, for the ground level's tabulated quadrupole moment Q of +547 mb (Stone, IAEA, INDC(NDS)-0833, 2021). A site's number counts its element's sites in the structure's order.", "At Au1 the isomer shift comes out as +1.45 mm/s.", "At Au2 the isomer shift comes out as +2.46 mm/s.", "At Au3 the isomer shift comes out as +2.23 mm/s.", "At Au4 the isomer shift comes out as +2.26 mm/s.", "By Löwdin's projections in the DFT code, Au2's d orbitals hold 9.70 electrons, and dxy + dx²−y² − (dxz + dyz)/2 − dz² is +0.02, with z along the axis of Vzz; Au3's d orbitals hold 9.70 electrons, and dxy + dx²−y² − (dxz + dyz)/2 − dz² is +0.02, with z along the axis of Vzz; Au4's d orbitals hold 9.70 electrons, and dxy + dx²−y² − (dxz + dyz)/2 − dz² is +0.02, with z along the axis of Vzz. These counts move charge from anions to cations, so they compare only between sites with like neighbours, and to about 0.03 electron. A positive imbalance makes Vzz more positive, but uneven p orbitals, which aren't counted, often outweigh it.", "The isomer shift is against a source in Pt, from the density at the nucleus by a straight line that is fitted to the measured shifts of 12 sites. It misses those by nearly a fifth of their range, so the shift isn't given as a value."]}, "run_times": {"this_property": ["r²SCAN single point with electric field gradients (12 atoms, 864 k-points): 2.6 min on 4 vCPUs (Intel Xeon).", "r²SCAN single point with electric field gradients on a coarser k-mesh as a check (12 atoms, 392 k-points): 91 s on 4 vCPUs (Intel Xeon).", "r²SCAN single point (12 atoms, 392 k-points): 89 s on 4 vCPUs (Intel Xeon).", "Together these used 22 vCPU-minutes."]}}